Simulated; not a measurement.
{"formula": "SrZrSi3O9", "space_group": "P-6c2", "property": "dielectric response", "method": {"name": "r²SCAN perturbation theory, at 0 K", "program": "dft", "known_error": "In our tests against measurements, in r²SCAN, electronic permittivities under 5, in transition metals' compounds, were typically 10% off (4 crystals), and static ones under 20 were 4% off (85, mostly measured at room temperature)."}, "notes": ["The indices and the reflectance, at normal incidence, hold well below the gap and above the vibrations, and the polarisability is by Clausius and Mossotti's relation. A single permittivity is a mean over directions, and the single index and the reflectance follow from the mean electronic permittivity. The principal indices are listed lowest first, and the birefringence is their spread.", "Tensors have x along a and y in the plane of a and b, and a Born tensor is that of the atom at its site's listed position, with a row for each direction of the field. An element's sites are numbered in the structure's order.", "The listed frequencies are harmonic, at Γ and transverse, with each degenerate set given once. Stability away from Γ wasn't calculated.", "The static permittivity is for a cell that keeps its shape, so it leaves out any part from a piezoelectric strain.", "The remaining notes are on the crystal's structure and ground state.", "The gap in r²SCAN is typically 20 to 30% too narrow, by our tests."], "values": {"static_permittivity": 8.56, "electronic_permittivity": 2.83, "ionic_permittivity": 5.73, "refractive_index": 1.68, "principal_refractive_indices": [1.674, 1.674, 1.695], "birefringence": 0.022, "reflectance_below_the_gap": 0.065, "electronic_polarisability_Å3_per_formula_unit": 17.3, "static_permittivity_tensor": [[8.58, 0, 0], [0, 8.58, 0], [0, 0, 8.5]], "electronic_permittivity_tensor": [[2.8, 0, 0], [0, 2.8, 0], [0, 0, 2.87]], "born_charges_e": [{"site": "Sr", "mean": 2.55, "tensor": [[2.75, 0, 0], [0, 2.75, 0], [0, 0, 2.14]]}, {"site": "Zr", "mean": 4.93, "tensor": [[4.71, 0, 0], [0, 4.71, 0], [0, 0, 5.37]]}, {"site": "Si", "mean": 3.37, "tensor": [[2.8, -0.08, 0], [0.43, 3.81, 0], [0, 0, 3.5]]}, {"site": "O1", "mean": -1.79, "tensor": [[-1.4, 0.49, 0], [0.26, -2.81, 0], [0, 0, -1.17]]}, {"site": "O2", "mean": -2.04, "tensor": [[-1.66, -0.36, 0.73], [-0.4, -2.03, 0.47], [0.78, 0.6, -2.42]]}], "infrared_active_frequencies_cm-1": [88, 126, 151, 178, 237, 263, 300, 321, 351, 369, 384, 446, 457, 542, 762, 765, 915, 925, 933, 1050, 1052], "permittivity_that_each_adds": [0.44, 1.66, 0.16, 0.03, 0.34, 0.91, 0.0, 0.13, 0.15, 0.53, 0.0, 0.43, 0.04, 0.0, 0.2, 0.04, 0.15, 0.35, 0.01, 0.04, 0.11], "other_optical_frequencies_cm-1": [82, 89, 127, 151, 174, 179, 185, 191, 221, 251, 261, 281, 310, 328, 367, 385, 434, 487, 502, 507, 530, 577, 578, 581, 643, 644, 940, 957, 991, 1004, 1011, 1032, 1114], "highest_polar_longitudinal_frequency_cm-1": 1123}, "structure": {"cell": {"a": 6.632, "c": 10.071}, "sites": [["Sr", "2a", 0, 0, 0], ["Zr", "2c", "1/3", "2/3", 0], ["Si", "6k", 0.4323, 0.0531, 0.25], ["O", "6k", 0.4202, 0.2929, 0.25], ["O", "12l", 0.0866, 0.3917, 0.1162]], "relaxed_in": "r²SCAN", "starting_structure": "a guess, made by putting other elements into a known structure and scaling its cell"}, "ground_state": {"method": "r²SCAN", "program": "dft", "energy_above_hull_meV_per_atom": 10, "magnetic_order": "none"}, "notes_on_the_results": {"notes": ["Of the 5.73 that the ions add to the mean permittivity, 1.66 comes from the vibration at 126 cm⁻¹ (kinetic energy 77% Sr and 13% O), 0.91 from that at 263 cm⁻¹ (51% Zr and 46% O) and 0.53 from that at 369 cm⁻¹ (88% O and 10% Si). The lowest vibration that adds 0.1 or more is at 88 cm⁻¹ (76% Sr and 11% Zr), and adds 0.44. The polar vibrations' mean frequency, weighted by what each adds and taken over inverse squares, is 170 cm⁻¹.", "The lowest optical vibration's kinetic energy is 78% Sr, and the highest one's 61% O and 39% Si."]}, "run_times": {"this_property": ["r²SCAN DFPT Γ-point phonons, permittivity and Born charges with their ground state (28 atoms, 48 k-points, further k-points of its own for the field's response): 1.9 min on 16 vCPUs (Intel Xeon)."]}}